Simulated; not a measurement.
{"formula": "NbCo4Au", "space_group": "F-43m", "property": "plasma frequency and Fermi velocity", "method": {"name": "r²SCAN", "program": "The DFT code and BoltzTraP2 26.3.1", "known_error": "In our tests on 28 metals, its plasma frequencies missed the measured ones by 13% in the median and were mostly too high, most of all in the magnets Fe and FeSn, at 1.7 and 2.6 times the measured."}, "notes": ["BoltzTraP2 interpolated the bands from 220 irreducible k-points. The sums over the Fermi surface are at 300 K, without spin–orbit coupling. The plasma frequency is Drude's, unscreened. All electrons are taken to have one mean free path λ, which isn't calculated. Correlations that make electrons heavier are left out.", "These are the figures of the magnetic order that is given, and can change much with that order.", "The remaining notes are on the crystal's structure and ground state.", "r²SCAN puts the magnetic metals Cr, Fe and Co too low in energy beside many of their compounds, so one that has been made can seem unstable, most of all where that element is among its competing phases.", "r²SCAN can give a metal moments that are too large, or that the real one lacks, and can choose the wrong order."], "structure": {"cell": {"a": 6.759}, "sites": [["Nb", "4a", 0, 0, 0], ["Co", "16e", 0.6257, 0.6257, 0.6257], ["Au", "4c", 0.25, 0.25, 0.25]], "relaxed_in": "r²SCAN", "starting_structure": "a calculated one from the Alexandria database"}, "values": {"plasma_frequency_eV": 3.04, "rms_fermi_velocity_1e5_m_per_s": 2.19, "resistivity_times_mean_free_path_1e-16_ohm_m2": 12.9, "spin_polarisation_of_current_percent": -14}, "ground_state": {"method": "r²SCAN", "program": "dft", "energy_above_hull_meV_per_atom": 22, "magnetic_order": "ferrimagnetic"}, "notes_on_the_results": {"notes": ["The mean plasma frequency is 1.99 eV for the majority spin and 2.30 eV for the minority spin, which add in squares. In these sums the two spins have 0.12 and 0.83 states per eV and atom, with root-mean-square velocities of 4.04 and 1.77 × 10⁵ m/s. With one relaxation time, the current's spin polarisation is 14%, in favour of the minority spin."]}, "run_times": {"this_property": ["r²SCAN single point with band energies, 2 runs (6 atoms, 11×11×11 k-mesh, spin-polarised): 22 s (bands at 45 k-points) and 26 s (bands at 104 k-points) on 4 vCPUs (AMD EPYC).", "r²SCAN single point with band energies, 3 runs (6 atoms, 11×11×11 k-mesh, spin-polarised): from 19 s (bands at 220 k-points) to 25 s (bands at 320 k-points) on 16 vCPUs (AMD EPYC), summing to 66 s.", "BoltzTraP2, band interpolation and Boltzmann transport, 3 runs (6 atoms, 10 bands): from 6 s (45 irreducible k-points) to 7 s (220 irreducible k-points) on 4 vCPUs (Intel Xeon), summing to 19 s.", "Together these used 22 vCPU-minutes."]}}